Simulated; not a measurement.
{"formula": "Cu2MnSnSe4", "space_group": "I-42m", "property": "magnetic ground state among collinear orders", "method": {"name": "r²SCAN", "program": "dft", "known_error": "On insulators without a U in our tests, it told rightly whether a magnet has a net moment or is an antiferromagnet in 124 of 135, missed measured ordered moments by 0.4 μB on average, and gave an order to 9 of 22 that really have none."}, "notes": ["The moments are spins alone, and a site's is that within a sphere whose radius is about 0.4 of its atom's shortest bond.", "The values with spin–orbit coupling rest on a further run, with no atom moved and the spins started along c. All the others leave it out.", "The ground state's band edges weren't searched for again with spin–orbit coupling, so its gap with that may be too wide. The ground state's two gaps alone don't show whether spin–orbit coupling has inverted the bands."], "caution": "Some of these results are doubtful; see the notes after them.", "structure": {"cell": {"a": 5.763, "c": 11.413}, "sites": [["Cu", "4d", 0, 0.5, 0.25], ["Mn", "2a", 0, 0, 0], ["Sn", "2b", 0, 0, 0.5], ["Se", "8i", 0.2468, 0.2468, 0.1362]], "relaxed_in": "r²SCAN", "starting_structure": "a calculated one from the Materials Project"}, "values": {"magnetic_order": "antiferromagnetic", "kind_of_order_is_decided_in_this_method": true, "net_moment_μB_per_formula_unit": 0.0, "site_moments_μB": {"Mn": [4.26, -4.26]}, "with_spin_orbit": {"sizes_of_spin_moments_μB": {"Mn": 4.26}}, "without_it_on_the_same_k_points": {"sizes_of_spin_moments_μB": {"Mn": 4.26}}, "list_of_orders": [{"order": "the ground state's order (spins opposed in half of the Mn–Mn pairs at 5.76 Å and half at 7.01 Å)", "energy_meV_per_magnetic_atom": -12.6}, {"order": "spins opposed in all of the Mn–Mn pairs at 5.76 Å and half at 7.01 Å", "energy_meV_per_magnetic_atom": -5.1}, {"order": "spins opposed in none of the Mn–Mn pairs at 5.76 Å and all at 7.01 Å", "energy_meV_per_magnetic_atom": -4.0}, {"order": "parallel spins", "energy_meV_per_magnetic_atom": 0}]}, "ground_state": {"method": "r²SCAN", "program": "dft", "energy_above_hull_meV_per_atom": 12}, "notes_on_the_results": {"notes": ["By their coarse meshes of k-points, the list's energies can be several meV off.", "Spins are opposed in half of the Mn–Mn pairs at 5.76 Å and in half at 7.01 Å. The spins form alternating (101) layers, 5.1 Å apart.", "This is the lowest state found from four collinear starts. The list's distances and energies, per Mn, are from rougher runs with fewer k-points, on the structure relaxed from parallel spins. With the full k-points, and relaxed only where that promised a gain, this state lies 12.8 meV per Mn below parallel spins.", "Calculated moments can open a gap as narrow as this crystal's in one that is really a metal, as r²SCAN's do in TaSe₂, though a real gap may also be wider."]}}